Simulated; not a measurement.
{"property": "capture of carriers at a defect's level", "host": "wurtzite ZnO", "formula": "ZnO", "space_group": "P6_3mc", "defect": "Cu on a site of Zn next to Si on a site of Zn", "symbol": "Cu_Zn–Si_Zn", "level": "(+2/+1)", "series": ["Capture at the levels of Cu_Zn–Si_Zn in wurtzite ZnO", "Capture at the (+2/+1) level of Cu_Zn in wurtzite ZnO, alone and with a neighbouring defect", "Capture at the (+2/+1) level of Si_Zn in wurtzite ZnO, alone and with a neighbouring defect"], "method": "Every value is calculated by DFT, and not measured, in our plane-wave PAW DFT code. Each is under its method's name: the screened hybrid HSE06; DD-r²SCAN, which is r²SCAN with a share of 1/ε∞ = 0.229 of unscreened exact exchange; the middle-range hybrid HISS; or plain r²SCAN, whose gap is too narrow. The cell has 140 sites, on r²SCAN's lattice, with one mean-value k-point and smooth cutoffs centred on 510 eV (HSE06 and HISS) and 540 eV (DD-r²SCAN and r²SCAN). Each charge's start came from a search of many sites, shapes and spins in r²SCAN and HSE06, on an earlier build. HSE06 relaxed those starts. To find two states that a downhill path joins, one charge's structure is then given the other charge and relaxed. Each method relaxed both states at those spins, and followed each along the line through the minima, with closed shells kept unpolarised. Lower electronic states were searched for at both minima's structures, and not at the other points. The points take a looser SCF tolerance than the default, which moved a test's energy by under 0.2 meV. Where the carrier leaves its orbital on the defect, the difference of the two curves is extended as a straight line. Levels have Kumagai and Oba's correction (Phys. Rev. B 89, 195205), and count from that method's own band edges. The ions beyond the cell are added, as a second vibration that a point charge displaces, to the relaxation energies, Huang–Rhys factors, light, barriers and cross-sections. Cross-sections follow Alkauskas, Yan and Van de Walle (Phys. Rev. B 90, 075202), on each method's anharmonic curves. All take HSE06's electron–phonon coupling with the bands within 26 meV of the edge, uncorrected for the cell's charge, and a point charge's Sommerfeld factor at HSE06's harmonic mean mass. That analysis is by our own code. There is no spin–orbit coupling, dispersion term, vibrational entropy or narrowing of the gap by vibrations.", "lab_check": {"result": "This kind missed most of the marks that were set before it was compared with measurements. Only its levels passed. The figures are HSE06's, mostly for Si, Ge and GaN, and no gate oxide or silicon nitride was checked.", "levels": "Passed in HSE06 and DD-r²SCAN, and missed in the other two. 55 of 57 were found, and missed by 0.13 eV on average (10% of the gap), and by up to 0.67. DD-r²SCAN's missed by 0.13, HISS's by 0.18 and r²SCAN's by 0.28. Differences within a host missed by 0.14 eV, which is 90% of their mean size, though those over 0.2 eV had the right sign in 93% of pairs. The only three in oxides (Ga₂O₃ and ZnO) were all about 0.4 eV too shallow (34 to 71% of their depth). HSE06's gaps of GaN and AlN are 8% too narrow, and the other hybrids' 5 to 16% too wide. Oxides' gaps may be further off.", "relaxation_energies": "Missed. 20 were too large by 0.17 eV on average (53% of the measured mean), as an offset and not a factor, and the other hybrids' were larger still. In GaN about 0.07 eV of that comes from how the measured ones are defined. Changes within a host were good to 28%, and those over 0.1 eV had the right sign in 96% of pairs. Ten phonon energies were 37% too low, largely as they leave out the ions beyond the cell.", "light": "Missed. All 16 energies were too low, by 0.45 eV on average (17%; DD-r²SCAN's missed by 12% and HISS's by 11%) and by up to 1.3 in ZnO, though changes over 0.2 eV within a host all had the right sign. Ten widths in GaN were within 11% on average, but their order was unreliable.", "cross_sections": "Missed badly. 30 of 44 got a value. The 16 that release under three times their relaxation energy were off by a median factor of 10, and by up to 10⁵. The other 14 were off by a median factor of about 6,000, and by up to 10¹⁰ or more, nearly all too low, as were all 7 at attractive centres.", "barriers": "Missed. The cross-sections' own had a value for only 11, which missed by 0.02 eV on average, or as much as their size. Of the 16 classical barriers on the curves, 8 were under 0.1 eV, and the rest were 0.12 to 2.3 eV. So a high barrier or a small cross-section here doesn't show that the real capture is slow."}, "known_error": "A random sample, of 69 levels of 25 defects, was repeated in HSE06 in a cell about twice as large, at one k-point. In gaps over 2 eV the levels moved by 0.3% of the gap on average, the relaxation energies by 1.5% of their mean and the barriers by 5% of theirs. In narrower gaps those were 1.3%, 7% and 27%, the last mostly in a few cases. Cross-sections typically moved under twofold, but at worst by over 10⁵ (in Ge). By the later, fuller set of those repeats, about one in nine distances between the minima, and one in seven Huang–Rhys factors, moved by 10% or more. Searching 26 crossings in all coordinates changed their barriers by about 20% of their mean, and lowered 5 by over 0.1 eV. In a small cell, VASP's HSE06 repeated 172 sums of the two relaxation energies to 0.3% of their mean in the wider gaps, and to 0.5% in the narrower. In one more it ended in another electronic state, and was 55% higher. A barrier that rests on an extended curve is rough. Searching 61 defects again, with three times the random moves, found a lower state at 7 of their 183 stable charges (4%).", "definitions": "Q is the mass-weighted distance along the straight line from the higher charge's minimum (x = 0) to the lower's (x = 1). A charge's relaxation energy is its energy at the other's structure above its own minimum. Its phonon energy is from the cell's curvature along Q about that minimum, and its Huang–Rhys factor counts the phonons in its relaxation. A barrier on the curves is the least classical energy at which the two states meet, with the carrier at its band's edge. Tunnelling or a crossing off the line can make a real activation energy far lower, and a repulsive centre's field adds to it. Marcus's is (released − λ)²/4λ, for the mean relaxation energy λ, where the two are within twofold. A capture is inverted if it releases more than the final charge's relaxation energy. Light's energies are vertical ones, between the level and that band's edge. They're given where they lie in the gap and both charges keep the carrier on the defect, and don't show that it glows. A width is at half height, for a Gaussian. It takes one vibration along the line for all those in the cell, and so is narrower than they would give wherever soft and stiff ones both take part. A cross-section is for direct capture by many phonons alone, into one final structure, and is the coefficient over √(3kT/m), with the density-of-states mass. It leaves out capture through excited or hydrogen-like states, other vibrations, Auger capture and light, so a real one can be far larger. The carrier is taken to be in its band, though many oxides trap holes by themselves. A host's atom between the sites, with an empty site beside it, has sometimes just swung aside by about 1 Å, with its bonds whole. A small v is a vacancy.", "notes_with_values_in_HSE06_unless_they_name_another_method": ["Some of these results are doubtful; see the notes after them."], "band_gap_eV": {"HSE06": 2.54, "DD-r²SCAN": 3.35, "HISS": 3.46, "r²SCAN": 1.26}, "level_above_valence_band_eV": {"HSE06": 1.83, "DD-r²SCAN": 2.45, "HISS": 2.32, "r²SCAN": 0.8}, "distance_between_the_minima_u½Å": {"HSE06": 2.65, "DD-r²SCAN": 3.76, "HISS": 2.18, "r²SCAN": 2.89}, "longest_move_of_an_atom_Å": {"HSE06": 0.26, "DD-r²SCAN": 0.36, "HISS": 0.22, "r²SCAN": 0.3}, "part_of_each_relaxation_energy_from_ions_beyond_the_cell_eV": 0.21, "states": [{"charge": 2, "net_spin_μB": 1, "structure_in_HSE06": "One Si lies on a 4-fold site of Zn, with 4 O at 1.64 to 1.67 Å. One Cu lies 0.32 Å from a 4-fold site of Zn, with 3 O at 1.89 Å. Those two atoms are 3.54 Å apart.", "relaxation_energy_eV": {"HSE06": 0.95, "DD-r²SCAN": 1.03, "HISS": 1.01, "r²SCAN": 0.75}, "phonon_energy_meV": {"HSE06": 33, "DD-r²SCAN": 27, "HISS": 39, "r²SCAN": 27}, "Huang_Rhys_factor": {"HSE06": 25.0, "DD-r²SCAN": 34.0, "HISS": 23.0, "r²SCAN": 23.0}}, {"charge": 1, "net_spin_μB": 0, "structure_in_HSE06": "One Si lies on a 4-fold site of Zn, with 4 O at 1.62 to 1.67 Å. One Cu lies 0.52 Å from a 4-fold site of Zn, with 3 O at 1.91 to 2.18 Å and 1 Zn at 2.75 Å. Those two atoms are 3.73 Å apart.", "relaxation_energy_eV": {"HSE06": 0.81, "DD-r²SCAN": 0.86, "HISS": 0.94, "r²SCAN": 0.56}, "phonon_energy_meV": {"HSE06": 26, "DD-r²SCAN": 22, "HISS": 35, "r²SCAN": 20}, "Huang_Rhys_factor": {"HSE06": 26.0, "DD-r²SCAN": 33.0, "HISS": 24.0, "r²SCAN": 20.0}}], "electron_capture": {"reaction": "Cu_Zn–Si_Zn(+2) + e⁻ → Cu_Zn–Si_Zn(+1)", "centre": "attractive", "energy_released_eV": {"HSE06": 0.71, "DD-r²SCAN": 0.9, "HISS": 1.14, "r²SCAN": 0.45}, "barrier_on_the_curves_eV": {"HSE06": 0.0, "DD-r²SCAN": 0.0, "HISS": 0.01, "r²SCAN": 0.01}, "Marcus's_barrier_eV": {"HSE06": 0.01, "DD-r²SCAN": 0.0, "HISS": 0.01, "r²SCAN": 0.01}, "emitted_light_eV": {"HISS": 0.2}, "absorbed_light_that_frees_the_carrier_eV": {"HSE06": 1.67, "DD-r²SCAN": 1.92, "HISS": 2.15, "r²SCAN": 1.2}, "doubts_on_the_cross_section": "A value over 1.7e-13 cm² passes what s-wave scattering allows at 300 K, so it only shows that the capture is very fast.", "direct_multiphonon_cross_section_at_300_K_cm²": {"HSE06": 2.4e-13, "DD-r²SCAN": 6.4e-13, "HISS": 1.3e-13, "r²SCAN": 3.5e-13}, "its_range_among_the_hybrids_in_decades": 0.7, "in_HSE06": {"coupling_eV_per_u½Å": 0.042, "coupling_taken_at": "Cu_Zn–Si_Zn(+1)", "Sommerfeld_factor_at_300_K": 18.0, "coefficient_at_300_K_cm³_per_s": 5.7e-06, "cross_section_cm²": {"150 K": 5.6e-13, "450 K": 1.4e-13}, "its_activation_energy_near_300_K_eV": -0.03}}, "hole_capture": {"reaction": "Cu_Zn–Si_Zn(+1) + h⁺ → Cu_Zn–Si_Zn(+2)", "centre": "repulsive", "energy_released_eV": {"HSE06": 1.83, "DD-r²SCAN": 2.45, "HISS": 2.32, "r²SCAN": 0.8}, "barrier_rests_on_an_extended_curve_in": "HISS and r²SCAN", "barrier_on_the_curves_eV": {"r²SCAN": 0.0}, "Marcus's_barrier_eV": {"HSE06": 0.25, "DD-r²SCAN": 0.6, "HISS": 0.46, "r²SCAN": 0.01}, "emitted_light_eV": {"HSE06": 0.88, "DD-r²SCAN": 1.43, "HISS": 1.31, "r²SCAN": 0.06}, "its_width_at_0_K_eV": {"HSE06": 0.44, "DD-r²SCAN": 0.41, "HISS": 0.48}, "absorbed_light_that_frees_the_carrier_eV": {"DD-r²SCAN": 3.32, "HISS": 3.26}, "doubts_on_the_cross_section": "With the coupling at Cu_Zn–Si_Zn(+1) instead, HSE06 gives 2e-21 cm².", "direct_multiphonon_cross_section_at_300_K_cm²": {"HSE06": 1.7e-19, "DD-r²SCAN": 2.6e-23, "HISS": 3.4e-22, "r²SCAN": 4.6e-17}, "its_range_among_the_hybrids_in_decades": 3.8, "in_HSE06": {"coupling_eV_per_u½Å": 0.033, "coupling_taken_at": "Cu_Zn–Si_Zn(+2)", "Sommerfeld_factor_at_300_K": 0.0015, "coefficient_at_300_K_cm³_per_s": 1.5e-12, "cross_section_cm²": {"150 K": 4e-21, "450 K": 1.5e-18}, "its_activation_energy_near_300_K_eV": 0.14}}, "agreement_between_methods": {"the_level_lies": {"in the gap's upper half": "HSE06, DD-r²SCAN, HISS and r²SCAN"}, "the_lower_barrier_on_the_curves_is": {"the electron's": "HSE06, DD-r²SCAN and HISS", "neither, within 0.05 eV or both too high": "r²SCAN"}, "the_electron's_capture_is": {"not inverted": "HSE06 and r²SCAN", "inverted": "DD-r²SCAN and HISS"}, "the_hole's_capture_is": {"inverted": "HSE06, DD-r²SCAN, HISS and r²SCAN"}, "range_of_λ_among_the_hybrids_as_percent_of_its_mean": 10}, "atoms_in_HSE06": {"orbital_that_takes_the_carrier": "By Löwdin's projections at x = 0.5 and one k-point, which can make like atoms differ, it has 72% on Cu1 (mostly d), 10% on O6 (mostly p), 6% on O7 (mostly p) and 6% on O5 (mostly p), and 1% on the half of the atoms that is furthest from the defect.", "bonds_and_near_distances_that_change_most_Å_from_+2_to_+1": ["O6–Cu1 1.889 → 2.178", "Zn1–Cu1 3.020 → 2.755", "Zn4–O6 2.008 → 1.935", "Zn2–O6 2.010 → 1.943", "Zn3–O6 1.953 → 1.898", "Zn1–O7 2.032 → 1.981"], "columns": "atom | place at x = 0, in Å from the defect's middle | move to x = 1, in Å | moments at x = 0 and 1, in μB | Bader charges likewise", "nearest_atoms": ["Si1 | 1.77 -0.05 -0.07 | 0.03 0.00 -0.01 | 0.00 0.00 | 3.28 3.28", "Cu1 | -1.77 0.05 0.07 | -0.15 -0.15 0.15 | 0.77 0.00 | 1.21 0.66", "O1 | 0.46 -0.87 -0.61 | 0.08 -0.04 -0.04 | 0.00 0.00 | -1.53 -1.54", "O2 | 1.75 1.52 -0.59 | 0.03 0.00 -0.01 | 0.00 0.00 | -1.52 -1.52", "O3 | 3.15 -0.81 -0.59 | 0.05 0.01 0.00 | 0.00 0.00 | -1.52 -1.52", "O4 | 1.77 -0.04 1.60 | 0.02 0.00 -0.01 | 0.00 0.00 | -1.52 -1.52", "O5 | -3.13 -0.97 -0.75 | -0.11 -0.07 -0.05 | 0.05 0.00 | -1.28 -1.27", "O6 | -1.51 1.78 -0.65 | 0.01 0.06 -0.04 | 0.09 0.00 | -1.25 -1.29", "O7 | -1.45 0.02 1.93 | 0.01 -0.01 0.15 | 0.06 0.00 | -1.28 -1.28", "Zn1 | -3.11 -0.96 2.58 | 0.01 0.00 -0.02 | 0.01 0.00 | 1.31 1.30", "Zn2 | -3.14 2.79 -0.05 | 0.04 -0.05 -0.01 | 0.00 0.00 | 1.31 1.30", "Zn3 | 0.08 2.73 -0.04 | -0.03 -0.01 0.00 | 0.00 0.00 | 1.32 1.31", "Zn4 | -1.51 1.81 -2.66 | 0.00 0.00 0.03 | 0.00 0.00 | 1.32 1.31"]}, "curves_in_HSE06": {"columns": "x | Q in u½Å | the cell's energy in eV above its own minimum, of Cu_Zn–Si_Zn(+2) | of Cu_Zn–Si_Zn(+1). Brackets mark a point that the curve leaves out, as one charge's electrons are changing their state there or before it, and a dash one that wasn't obtained.", "points": ["-1.37 | -3.63 | 2.644 | (4.138)", "-1.06 | -2.82 | 1.440 | (2.872)", "-0.75 | -1.97 | 0.638 | 1.925", "-0.41 | -1.08 | 0.171 | 1.209", "0.00 | 0.00 | 0.000 | 0.604", "0.25 | 0.66 | 0.055 | 0.337", "0.50 | 1.32 | 0.207 | 0.148", "0.75 | 1.99 | 0.441 | 0.037", "1.00 | 2.65 | 0.746 | 0.000", "1.49 | 3.94 | 1.510 | 0.136", "2.02 | 5.36 | 2.559 | 0.597", "2.57 | 6.81 | (3.722) | 1.401", "3.14 | 8.32 | – | 2.610"]}, "host_crystal": {"primitive_cell_Å": ["3.2354 0.0000 0.0000", "-1.6177 2.8020 0.0000", "0.0000 0.0000 5.2115"], "supercell_matrix": [[2, 4, -1], [1, -3, -1], [-4, -3, -1]], "nearest_image_Å": 12.4, "means_over_directions_in_r²SCAN": {"optical_permittivity": 4.36, "static_permittivity": 9.08, "mean_longitudinal_optical_phonon_meV": 70}, "masses_of_one_band_and_valley_in_HSE06": {"electron": {"density_of_states": 0.25, "harmonic_mean": 0.25}, "hole": {"density_of_states": 1.7, "harmonic_mean": 0.7}}}, "notes_on_the_results": {"notes_with_values_in_HSE06_unless_they_name_another_method": ["This Cu_Zn–Si_Zn(+2) lies 0.03 eV above the lowest that was found at that charge. The level between the two charges' lowest states is at 1.86 eV from the valence band's edge."]}, "run_times": ["HSE06 relaxation and search for lower electronic states in our DFT code, 3 runs (140 atoms): 25 to 49 s each on one H100.", "HSE06 in our DFT code: both charges' relaxations, the points of both curves, and the searches for lower electronic states (140 atoms): 229 s on one H100.", "HSE06 relaxation of the perfect supercell, and band edges in the primitive cell, in our DFT code (140 atoms): 13 s on one H200.", "HSE06 electron–phonon couplings with the band edges in our DFT code (140 atoms): 147 s on one H100.", "DD-r²SCAN in our DFT code: both charges' relaxations, the points of both curves, and the searches for lower electronic states (140 atoms): 336 s on one H100.", "DD-r²SCAN relaxation of the perfect supercell, and band edges in the primitive cell, in our DFT code (140 atoms): 17 s on one H200.", "HISS in our DFT code: both charges' relaxations, the points of both curves, and the searches for lower electronic states (140 atoms): 303 s on one H100.", "HISS relaxation of the perfect supercell, and band edges in the primitive cell, in our DFT code (140 atoms): 26 s on one H200.", "r²SCAN in our DFT code: both charges' relaxations, the points of both curves, and the searches for lower electronic states (140 atoms): 793 s on 32 vCPUs (Intel Xeon 6975P-C).", "r²SCAN relaxation of the perfect supercell, and band edges in the primitive cell, in our DFT code (140 atoms): 12 s on 32 vCPUs (AMD EPYC)."]}